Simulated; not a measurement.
{"formula": "PtSn4", "space_group": "Ccce", "property": "shifts of the vibrations at Γ with pressure", "method": {"name": "harmonic modes at Γ, from force constants by perturbation theory in r²SCAN, in cells with 2% less and more volume, with the shape and atoms relaxed", "program": "The DFT code, with our own scripts for the modes and their slopes", "known_error": "In our only test on a metal, Sb, the slope was nearly twice the measured one, while in 14 insulators without moments, half of 62 measured slopes, all under 10 cm⁻¹ per GPa, were met within 0.4."}, "notes": ["A Grüneisen parameter is −d ln ν/d ln V, and a slope is that times the frequency over the bulk modulus, both at zero pressure and 0 K.", "Under 50 cm⁻¹ neither a Grüneisen parameter nor a slope counts as a value, since a small error in the forces can change them much.", "In our tests, two codes' Grüneisen parameters differed by up to 0.15 for lines above 170 cm⁻¹, and mostly by up to 0.4 for those from 90 to 150, and none under 90 was compared. For a line near 90 cm⁻¹ that pressure softens fast, they were −5.9 and −4.4.", "In our tests on 20 non-magnetic metals in r²SCAN, 1.5 times the k-points along each axis changed the highest line's Grüneisen parameter by 3% or less in 18, and by 10 and 14% in the other two.", "The k-points can move a metal's low modes far: in our tests a denser mesh raised one by half in one metal, and made a large imaginary one real in another.", "The values leave out spin–orbit coupling.", "The remaining notes are on the crystal's structure and ground state.", "r²SCAN puts grey tin, the reference for Sn, about 0.1 eV per atom too far below white tin, the metal (against the real difference in Mehl et al., arXiv:2010.07168). So a metal's formation energy can be about 0.1 eV too high for each Sn atom, as our fit to measured intermetallics also finds, with a wide scatter. That changes its energy above the hull only where elemental Sn is a competing phase."], "caution": "Some of these results are doubtful; see the notes after them.", "structure": {"origin_choice": 2, "cell": {"a": 6.464, "b": 11.515, "c": 6.435}, "sites": [["Pt", "4a", 0, 0.25, 0.25], ["Sn", "16i", 0.1679, 0.1241, 0.5848]], "relaxed_in": "r²SCAN", "starting_structure": "a measured one from the Crystallography Open Database"}, "values": {"highest_mode_slope_cm-1_per_GPa": 4.0, "highest_mode_gruneisen_parameter": 1.8, "least_gruneisen_parameter_of_modes_from_50_cm-1": 0.8, "modes": [{"frequency_cm-1": 49, "symmetry": "B3g", "allowed_in": "Raman", "gruneisen_parameter": null, "slope_cm-1_per_GPa": null, "kinetic_energy_and_motion": "Sn 99%"}, {"frequency_cm-1": 63, "symmetry": "B3u", "allowed_in": "infrared", "gruneisen_parameter": 1.6, "slope_cm-1_per_GPa": 1.5, "kinetic_energy_and_motion": "Sn 93%"}, {"frequency_cm-1": 64, "symmetry": "B1g", "allowed_in": "Raman", "gruneisen_parameter": 0.8, "slope_cm-1_per_GPa": 0.7, "kinetic_energy_and_motion": "Sn 86%"}, {"frequency_cm-1": 66, "symmetry": "B2g", "allowed_in": "Raman", "gruneisen_parameter": 1.0, "slope_cm-1_per_GPa": 1.0, "kinetic_energy_and_motion": "Pt 67%, Sn 33%"}, {"frequency_cm-1": 79, "symmetry": "B2g", "allowed_in": "Raman", "gruneisen_parameter": 1.3, "slope_cm-1_per_GPa": 1.5, "kinetic_energy_and_motion": "Sn 95%"}, {"frequency_cm-1": 81, "symmetry": "B3u", "allowed_in": "infrared", "gruneisen_parameter": 1.6, "slope_cm-1_per_GPa": 1.9, "kinetic_energy_and_motion": "Sn 80%, Pt 20%"}, {"frequency_cm-1": 81, "symmetry": "B2u", "allowed_in": "infrared", "gruneisen_parameter": 2.9, "slope_cm-1_per_GPa": 3.4, "kinetic_energy_and_motion": "Sn 72%, Pt 28%"}, {"frequency_cm-1": 83, "symmetry": "B1u", "allowed_in": "infrared", "gruneisen_parameter": 2.1, "slope_cm-1_per_GPa": 2.5, "kinetic_energy_and_motion": "Sn 78%, Pt 22%"}, {"frequency_cm-1": 83, "symmetry": "B3g", "allowed_in": "Raman", "gruneisen_parameter": 1.5, "slope_cm-1_per_GPa": 1.8, "kinetic_energy_and_motion": "Pt 64%, Sn 36%"}, {"frequency_cm-1": 88, "symmetry": "Ag", "allowed_in": "Raman", "gruneisen_parameter": 1.8, "slope_cm-1_per_GPa": 2.2, "kinetic_energy_and_motion": "Sn 100%"}, {"frequency_cm-1": 90, "symmetry": "B2u", "allowed_in": "infrared", "gruneisen_parameter": 1.7, "slope_cm-1_per_GPa": 2.2, "kinetic_energy_and_motion": "Sn 90%"}, {"frequency_cm-1": 90, "symmetry": "B1g", "allowed_in": "Raman", "gruneisen_parameter": 1.6, "slope_cm-1_per_GPa": 2.1, "kinetic_energy_and_motion": "Sn 51%, Pt 49%"}, {"frequency_cm-1": 96, "symmetry": "B3g", "allowed_in": "Raman", "gruneisen_parameter": 1.9, "slope_cm-1_per_GPa": 2.7, "kinetic_energy_and_motion": "Sn 100%"}, {"frequency_cm-1": 99, "symmetry": "Au", "allowed_in": "neither Raman nor infrared", "gruneisen_parameter": 3.7, "slope_cm-1_per_GPa": 5.3, "kinetic_energy_and_motion": "Sn 100%"}, {"frequency_cm-1": 113, "symmetry": "B1g", "allowed_in": "Raman", "gruneisen_parameter": 2.2, "slope_cm-1_per_GPa": 3.5, "kinetic_energy_and_motion": "Sn 82%, Pt 18%"}, {"frequency_cm-1": 113, "symmetry": "Ag", "allowed_in": "Raman", "gruneisen_parameter": 2.9, "slope_cm-1_per_GPa": 4.7, "kinetic_energy_and_motion": "Sn 100%"}, {"frequency_cm-1": 116, "symmetry": "B1u", "allowed_in": "infrared", "gruneisen_parameter": 2.3, "slope_cm-1_per_GPa": 3.9, "kinetic_energy_and_motion": "Sn 78%, Pt 22%"}, {"frequency_cm-1": 129, "symmetry": "B2u", "allowed_in": "infrared", "gruneisen_parameter": 2.2, "slope_cm-1_per_GPa": 4.0, "kinetic_energy_and_motion": "Sn 68%, Pt 32%"}, {"frequency_cm-1": 140, "symmetry": "B3g", "allowed_in": "Raman", "gruneisen_parameter": 1.6, "slope_cm-1_per_GPa": 3.3, "kinetic_energy_and_motion": "Sn 65%, Pt 35%"}, {"frequency_cm-1": 140, "symmetry": "B2g", "allowed_in": "Raman", "gruneisen_parameter": 2.0, "slope_cm-1_per_GPa": 4.0, "kinetic_energy_and_motion": "Sn 74%, Pt 26%"}, {"frequency_cm-1": 141, "symmetry": "B3u", "allowed_in": "infrared", "gruneisen_parameter": 1.8, "slope_cm-1_per_GPa": 3.6, "kinetic_energy_and_motion": "Sn 57%, Pt 43%"}, {"frequency_cm-1": 146, "symmetry": "B2g", "allowed_in": "Raman", "gruneisen_parameter": 1.9, "slope_cm-1_per_GPa": 4.0, "kinetic_energy_and_motion": "Sn 98%"}, {"frequency_cm-1": 146, "symmetry": "Au", "allowed_in": "neither Raman nor infrared", "gruneisen_parameter": 2.2, "slope_cm-1_per_GPa": 4.7, "kinetic_energy_and_motion": "Sn 100%"}, {"frequency_cm-1": 146, "symmetry": "Ag", "allowed_in": "Raman", "gruneisen_parameter": 1.8, "slope_cm-1_per_GPa": 3.7, "kinetic_energy_and_motion": "Sn 100%"}, {"frequency_cm-1": 148, "symmetry": "B1u", "allowed_in": "infrared", "gruneisen_parameter": 2.5, "slope_cm-1_per_GPa": 5.3, "kinetic_energy_and_motion": "Sn 73%, Pt 27%"}, {"frequency_cm-1": 150, "symmetry": "B1g", "allowed_in": "Raman", "gruneisen_parameter": 2.3, "slope_cm-1_per_GPa": 5.0, "kinetic_energy_and_motion": "Sn 81%, Pt 19%"}, {"frequency_cm-1": 153, "symmetry": "Au", "allowed_in": "neither Raman nor infrared", "gruneisen_parameter": 1.8, "slope_cm-1_per_GPa": 4.0, "kinetic_energy_and_motion": "Sn 100%"}], "bulk_modulus_GPa": 70, "percent_change_of_axes_for_1_percent_of_volume": {"a": 0.29, "b": 0.39, "c": 0.32}}, "ground_state": {"method": "r²SCAN", "program": "dft", "energy_above_hull_meV_per_atom": 43, "magnetic_order": "none"}, "notes_on_the_results": {"notes": ["If it's really a metal, free electrons largely hide the infrared lines.", "A separate calculation of its harmonic spectrum, by frozen waves, found no imaginary mode at its own wavevectors."]}, "run_times": {"this_property": ["r²SCAN relaxation in a fixed cell, 8 runs (10 atoms, 448 k-points): from 7 s (1 step) to 25 s (4 steps) on 16 vCPUs (AMD EPYC), summing to 2.0 min.", "r²SCAN DFPT Γ-point phonons with their ground state, 3 runs (10 atoms, 448 k-points): 12 to 17 min each on 16 vCPUs, summing to 46 min.", "Together these used 13 vCPU-hours."]}}